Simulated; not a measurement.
{"material": "amorphous SiO₂/largely crystalline HfO₂ with an oxide layer of 75% Ga and 25% Mo", "family": "dipole layers between amorphous silica and largely crystalline hafnia", "design": {"dopant": "Mo", "codopant": "Ga", "share": 75}, "added_cations_1e14_per_cm2": {"Ga": 5.44, "Mo": 1.81}, "method": "Learned potentials made this structure. NEP89 quenched the two films, and PET-MAD relaxed them, and then, with every mass set to 25 u, melted the middle of the stack at 5000 K, held it at 3200 K for 4.5 ps, cooled it to 1400 K in 9 ps and then to 100 K, and relaxed it. r²SCAN at 500 eV (PAW, Γ point, dipole correction) then relaxed it for up to 12 steps, towards 0.12 eV/Å. Atoms tagged 0 stayed where the potentials put them, and those tagged 2 moved as one body. The undoped stacks' and crystalline oxides' values were calculated beforehand in the DFT code, with the same PAW files. A threshold shift is the vacuum step of a blank, which is the same stack with a layer of HfO₂, less this stack's.", "check_against_measurements": "This method missed its check: for six elements, differences between mean shifts were 0.32 V off, where 0.25 was allowed and predicting no change gives 0.44. That supports a large change's direction, and not its size. The other quantities are unchecked. No measured shift was compared for Ga. No measured shift was compared for Mo.", "limits": "There is no silicon channel, gate metal or fixed charge, and the layer was put at the interface by hand. The potentials have no explicit long-range electrostatics. PET-MAD's energies favour large dipoles more than r²SCAN's do, so it probably exaggerates differences between layers. The slab's free faces can set its gap. The melt's height is fixed by an assumed volume for each oxide, which the added thickness mostly repeats.", "note": "This is one small glass. Its step scatters from glass to glass by 0.6 to 1.2 V, depending on the layer, so only the mean of many is a prediction. A state's shares are as the DFT code divides it among the atoms, and another division would give other shares.", "zero_of_the_shifts": "The blank only adds HfO₂ to HfO₂, which should shift nothing, yet its vacuum step lies 0.26 ± 0.05 V from that of the stack with no layer, for an unknown cause. So the zero of these shifts is unsure by about that much, and those from the blank were mostly more negative than the measured ones.", "threshold_shift_of_all_cells_V": {"mean": 0.204, "standard_error": 0.068, "cells": 126, "mean_from_the_stack_with_no_layer": 0.467}, "r2SCAN": {"vacuum_step_hafnia_less_silica_eV": -2.228, "slab_gap_eV": 2.589, "highest_filled_state_shares": {"O": 0.96, "Si": 0.04, "Hf": 0.0, "Ga": 0.0, "Mo": 0.0}, "lowest_empty_state_shares": {"O": 0.39, "Si": 0.0, "Hf": 0.04, "Ga": 0.03, "Mo": 0.54}, "threshold_shift_V": 0.89, "largest_force_left_eV_per_angstrom": 0.102, "dopants": {"Ga": {"effective_coordination_number": 3.81, "oxygen_bond_angstrom": 1.841, "share_of_its_oxygens_on_Si": 0.38, "share_of_its_oxygens_on_Hf": 0.33}, "Mo": {"effective_coordination_number": 4.12, "oxygen_bond_angstrom": 1.799, "share_of_its_oxygens_on_Si": 0.0, "share_of_its_oxygens_on_Hf": 0.44}}, "Si_O_Si_bridges": 44, "oxygens_on_one_Si": 8, "O_O_bonds": 0}, "structure_from_the_learned_potentials": {"cell_angstrom": [10.5, 10.5, 29.0], "elements": "O Si O O O O Si O O O Si O O O Si O O Si O Si O Si O O O Si O Si Si O Si Si O O O O Si O O O O O Si O O O O O Si Si Si Si O O O O O O O O Si O O Si Si Si O O Si O Si O Hf O O O Hf Hf Hf O O O Hf Hf O O O Hf Hf O O Hf O O O O Hf O O Hf Hf Hf O O O O O O Hf O Hf O O O O O Hf O Hf Hf O Hf O Hf O O O O O O Hf O Hf O O O O O Hf Hf O O O O O O Ga O O O Ga Mo Ga Ga Mo O O O O O O O O O Ga Ga O", "tags": "10101111011001011011101010001011110111000010000100101010010000010110110022222221112212211212111112211222112221112121212121212121221122121211121111111111111111111111111", "positions_angstrom": [[5.944, 9.812, 13.288], [9.276, 6.598, 8.723], [1.472, 10.109, 10.217], [2.996, 5.014, 5.006], [9.065, 2.436, 10.106], [10.225, 8.387, 11.221], [8.713, 5.405, 11.33], [10.294, 0.349, 12.112], [1.563, 6.036, 6.737], [8.476, 6.378, 10.085], [0.61, 1.685, 12.598], [9.256, 2.443, 7.29], [2.486, 1.594, 8.73], [8.357, 9.07, 12.876], [8.118, 1.306, 7.179], [9.353, 10.397, 9.711], [2.18, 5.403, 13.291], [5.619, 5.34, 8.277], [3.716, 0.865, 11.009], [2.818, 0.361, 9.743], [7.732, 4.208, 14.206], [3.418, 9.474, 7.26], [3.112, 3.197, 12.153], [8.483, 7.932, 8.204], [5.381, 2.973, 10.899], [4.455, 5.193, 5.709], [5.246, 6.572, 5.346], [1.819, 4.564, 6.073], [7.396, 10.401, 12.831], [4.248, 5.209, 7.367], [4.301, 2.144, 11.788], [0.004, 3.216, 10.143], [0.185, 7.871, 13.764], [10.06, 4.585, 10.94], [0.328, 7.123, 8.669], [7.323, 4.614, 11.568], [10.482, 9.927, 10.782], [3.82, 3.7, 14.613], [0.644, 3.569, 8.577], [4.739, 2.2, 7.423], [10.146, 8.079, 6.295], [4.772, 8.794, 6.684], [9.534, 7.996, 12.643], [6.522, 4.073, 7.758], [7.016, 1.912, 6.145], [3.622, 9.763, 8.863], [6.17, 6.789, 7.805], [7.377, 0.579, 11.305], [5.922, 2.996, 6.667], [5.887, 7.631, 6.431], [8.214, 1.048, 9.977], [8.675, 8.676, 6.779], [1.707, 1.135, 13.654], [8.685, 10.321, 6.828], [0.991, 2.356, 11.104], [0.257, 4.085, 5.97], [2.465, 3.141, 6.594], [8.97, 6.403, 12.614], [2.119, 8.528, 7.113], [7.323, 1.287, 8.594], [10.026, 3.853, 7.424], [3.101, 0.407, 6.527], [5.366, 3.873, 5.407], [5.736, 4.528, 11.224], [0.922, 7.451, 7.176], [4.677, 2.317, 14.751], [4.808, 5.07, 12.476], [9.201, 5.213, 7.824], [3.433, 4.425, 13.167], [5.414, 5.361, 9.869], [3.167, 1.871, 7.275], [7.318, 8.254, 5.941], [9.76, 2.465, 22.465], [8.405, 9.468, 23.925], [3.154, 5.964, 23.935], [8.404, 5.964, 23.926], [9.773, 5.963, 22.458], [7.103, 4.212, 23.564], [9.772, 9.466, 22.456], [9.504, 5.919, 20.37], [1.711, 9.606, 19.551], [6.995, 2.404, 20.335], [1.858, 7.714, 23.565], [7.11, 7.715, 23.556], [1.76, 6.024, 20.218], [8.346, 0.728, 21.975], [5.955, 2.466, 23.993], [0.377, 2.607, 18.07], [8.171, 7.751, 19.816], [3.096, 4.207, 21.984], [1.361, 1.943, 16.578], [1.85, 0.716, 23.572], [9.609, 4.29, 18.355], [4.266, 9.437, 20.346], [7.007, 1.014, 18.152], [9.972, 5.577, 15.275], [5.612, 9.637, 18.424], [0.702, 2.465, 23.994], [5.625, 4.212, 22.18], [5.541, 2.403, 18.99], [2.913, 4.276, 19.749], [4.52, 5.965, 22.462], [0.377, 4.212, 22.182], [5.965, 5.97, 23.985], [9.143, 9.324, 16.624], [9.537, 2.478, 20.292], [3.109, 7.717, 21.98], [5.624, 0.719, 22.18], [4.508, 2.466, 22.471], [9.986, 0.728, 18.427], [2.895, 0.652, 19.921], [4.292, 6.155, 19.865], [5.966, 9.463, 23.986], [4.356, 0.787, 18.47], [5.635, 7.716, 22.168], [1.699, 7.468, 18.069], [7.103, 0.717, 23.564], [6.081, 9.629, 16.355], [4.52, 9.466, 22.464], [0.193, 9.357, 17.841], [3.146, 2.468, 23.953], [2.911, 7.813, 19.806], [8.347, 4.206, 21.976], [8.248, 4.102, 19.874], [0.713, 5.968, 23.989], [9.645, 7.586, 18.44], [3.154, 9.468, 23.936], [4.155, 2.508, 20.432], [0.376, 0.719, 22.181], [3.095, 0.728, 21.985], [5.788, 5.67, 18.237], [7.054, 5.867, 19.779], [1.852, 4.212, 23.571], [8.397, 2.466, 23.944], [3.944, 8.489, 18.084], [0.387, 7.715, 22.172], [4.465, 4.072, 18.425], [8.36, 7.717, 21.971], [8.424, 0.708, 19.849], [0.343, 5.928, 18.785], [6.78, 7.759, 18.032], [0.712, 9.462, 23.988], [1.618, 4.417, 18.215], [9.445, 9.434, 20.327], [10.166, 2.792, 13.298], [1.662, 9.606, 16.431], [0.923, 6.297, 14.21], [7.016, 9.547, 19.852], [4.371, 6.401, 16.785], [3.915, 0.904, 15.271], [7.361, 2.338, 16.823], [8.197, 5.65, 15.13], [1.968, 0.69, 15.42], [5.07, 9.934, 14.828], [3.115, 7.647, 16.502], [1.904, 6.639, 15.734], [7.834, 1.002, 13.924], [8.988, 2.547, 16.17], [6.922, 3.735, 18.185], [7.394, 5.495, 16.67], [5.864, 2.494, 15.818], [1.796, 2.302, 19.547], [5.064, 1.888, 13.22], [3.801, 8.576, 15.152], [8.764, 2.478, 14.334], [7.585, 8.514, 16.372], [7.588, 7.344, 14.885]]}, "structure_after_r2SCAN": {"cell_angstrom": [10.5, 10.5, 29.0], "elements": "O Si O O O O Si O O O Si O O O Si O O Si O Si O Si O O O Si O Si Si O Si Si O O O O Si O O O O O Si O O O O O Si Si Si Si O O O O O O O O Si O O Si Si Si O O Si O Si O Hf O O O Hf Hf Hf O O O Hf Hf O O O Hf Hf O O Hf O O O O Hf O O Hf Hf Hf O O O O O O Hf O Hf O O O O O Hf O Hf Hf O Hf O Hf O O O O O O Hf O Hf O O O O O Hf Hf O O O O O O Ga O O O Ga Mo Ga Ga Mo O O O O O O O O O Ga Ga O", "tags": "10101111011001011011101010001011110111000010000100101010010000010110110022222221112212211212111112211222112221112121212121212121221122121211121111111111111111111111111", "positions_angstrom": [[6.006, 9.851, 13.141], [9.276, 6.598, 8.723], [1.519, 10.117, 10.245], [2.996, 5.014, 5.006], [9.089, 2.463, 10.098], [10.243, 8.396, 11.161], [8.759, 5.392, 11.31], [10.309, 0.369, 12.074], [1.563, 6.036, 6.737], [8.499, 6.386, 10.093], [0.713, 1.665, 12.512], [9.256, 2.443, 7.29], [2.486, 1.594, 8.73], [8.414, 9.09, 12.822], [8.118, 1.306, 7.179], [9.409, 10.431, 9.66], [2.267, 5.435, 13.147], [5.619, 5.34, 8.277], [3.785, 0.864, 10.976], [2.847, 0.371, 9.738], [7.867, 4.205, 14.099], [3.418, 9.474, 7.26], [3.182, 3.207, 12.076], [8.483, 7.932, 8.204], [5.448, 2.974, 10.82], [4.455, 5.193, 5.709], [5.246, 6.572, 5.346], [1.819, 4.564, 6.073], [7.473, 10.433, 12.766], [4.248, 5.209, 7.367], [4.374, 2.157, 11.721], [0.037, 3.221, 10.123], [0.251, 7.903, 13.688], [10.114, 4.585, 10.944], [0.328, 7.123, 8.669], [7.386, 4.587, 11.533], [10.512, 9.942, 10.747], [3.857, 3.717, 14.542], [0.644, 3.569, 8.577], [4.739, 2.2, 7.423], [10.146, 8.079, 6.295], [4.772, 8.794, 6.684], [9.58, 8.013, 12.591], [6.522, 4.073, 7.758], [7.016, 1.912, 6.145], [3.622, 9.763, 8.863], [6.17, 6.789, 7.805], [7.444, 0.618, 11.267], [5.922, 2.996, 6.667], [5.887, 7.631, 6.431], [8.259, 1.07, 9.94], [8.675, 8.676, 6.779], [1.856, 1.074, 13.485], [8.685, 10.321, 6.828], [1.05, 2.341, 11.026], [0.257, 4.085, 5.97], [2.465, 3.141, 6.594], [9.017, 6.402, 12.598], [2.119, 8.528, 7.113], [7.323, 1.287, 8.594], [10.026, 3.853, 7.424], [3.101, 0.407, 6.527], [5.366, 3.873, 5.407], [5.802, 4.519, 11.185], [0.922, 7.451, 7.176], [4.756, 2.367, 14.672], [4.904, 5.052, 12.451], [9.201, 5.213, 7.824], [3.505, 4.434, 13.087], [5.446, 5.384, 9.868], [3.167, 1.871, 7.275], [7.318, 8.254, 5.941], [9.926, 2.55, 22.215], [8.571, 9.553, 23.675], [3.321, 6.049, 23.685], [8.571, 6.049, 23.677], [9.939, 6.048, 22.208], [7.27, 4.297, 23.314], [9.939, 9.551, 22.206], [9.663, 6.001, 20.127], [1.871, 9.681, 19.333], [7.141, 2.489, 20.102], [2.024, 7.799, 23.315], [7.276, 7.8, 23.306], [1.916, 6.087, 19.993], [8.513, 0.813, 21.725], [6.121, 2.552, 23.743], [0.511, 2.689, 17.834], [8.321, 7.815, 19.57], [3.263, 4.292, 21.734], [1.504, 1.991, 16.369], [2.016, 0.801, 23.322], [9.76, 4.386, 18.117], [4.431, 9.522, 20.109], [7.159, 1.071, 17.946], [10.111, 5.604, 15.156], [5.762, 9.72, 18.222], [0.869, 2.55, 23.744], [5.792, 4.297, 21.93], [5.685, 2.486, 18.752], [3.059, 4.346, 19.506], [4.687, 6.05, 22.212], [0.543, 4.297, 21.932], [6.131, 6.055, 23.735], [9.254, 9.454, 16.447], [9.694, 2.564, 20.036], [3.275, 7.802, 21.731], [5.791, 0.804, 21.93], [4.674, 2.551, 22.222], [10.154, 0.809, 18.22], [3.041, 0.739, 19.677], [4.456, 6.251, 19.651], [6.132, 9.548, 23.736], [4.506, 0.864, 18.246], [5.802, 7.801, 21.918], [1.865, 7.529, 17.865], [7.27, 0.802, 23.314], [6.207, 9.69, 16.163], [4.686, 9.551, 22.214], [0.316, 9.424, 17.658], [3.312, 2.552, 23.703], [3.074, 7.888, 19.579], [8.514, 4.291, 21.726], [8.404, 4.19, 19.63], [0.88, 6.053, 23.739], [9.791, 7.64, 18.187], [3.32, 9.553, 23.686], [4.307, 2.585, 20.19], [0.543, 0.804, 21.931], [3.262, 0.813, 21.736], [5.944, 5.752, 18.006], [7.208, 5.946, 19.554], [2.018, 4.297, 23.321], [8.563, 2.552, 23.694], [4.092, 8.577, 17.861], [0.553, 7.8, 21.922], [4.621, 4.165, 18.212], [8.526, 7.802, 21.721], [8.578, 0.781, 19.606], [0.51, 5.999, 18.55], [6.929, 7.831, 17.826], [0.879, 9.547, 23.738], [1.778, 4.486, 17.976], [9.62, 9.506, 20.06], [10.34, 2.794, 13.259], [1.798, 9.63, 16.263], [1.039, 6.336, 14.075], [7.183, 9.611, 19.637], [4.544, 6.494, 16.574], [4.022, 0.944, 15.177], [7.502, 2.407, 16.633], [8.347, 5.698, 14.945], [2.093, 0.698, 15.259], [5.152, 9.991, 14.678], [3.257, 7.717, 16.304], [2.066, 6.666, 15.56], [7.914, 1.012, 13.891], [9.152, 2.584, 16.036], [7.083, 3.813, 17.964], [7.566, 5.584, 16.497], [5.94, 2.571, 15.74], [1.948, 2.379, 19.31], [5.16, 1.938, 13.148], [3.897, 8.628, 14.924], [8.883, 2.493, 14.203], [7.725, 8.59, 16.172], [7.722, 7.399, 14.73]]}, "run_times": ["melt and quench of 2 cells with the learned potential PET-MAD, 64 runs (167 atoms): 2,276 to 6,122 s each on 4 vCPUs (AMD EPYC, Intel Xeon).", "r²SCAN relaxation, 128 runs (167 atoms): 87 to 890 s each on 16 vCPUs (AMD EPYC, Intel Xeon).", "HSE06 single point, 4 runs (167 atoms): 673 to 1,024 s each on 16 vCPUs (AMD EPYC, Intel Xeon)."]}